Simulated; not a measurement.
{"formula": "NbFe2", "space_group": "P6_3/mmc", "property": "relaxed structure and ground state", "method": {"name": "r²SCAN+D4", "program": "dft", "in_general": "The crystal is relaxed with density functional theory in a plane-wave PAW code, using r²SCAN+D4, with spin. That is r²SCAN, a meta-GGA functional, with the D4 correction for dispersion forces. DFT starts from a learned potential's guess (PET-MAD or PET-OMat) where that lies near the starting structure, and from the starting structure too where the guess goes far. A few collinear magnetic orders are tried wherever a moment survives, and the relaxation keeps the starting symmetry unless such an order lowers it. All this is at 0 K, for perfectly ordered crystals, without zero-point energy, spin–orbit coupling or a Hubbard U. D4 adds an attraction between pairs of atoms, whose strength goes by their elements, their numbers of neighbours and their estimated charges, and a term for triples. For many elements the pairs' strength can change abruptly with the number of neighbours, which put steps of up to 40 meV per atom in the energies of their measured crystals as we scaled the cells. Such steps turned up with Be, Na, Mg, K, Ca, Cr, Mn, Fe, Co, Ni, Rb, Sr, Tc, Ru, Pd, In, Sn, Cs, Ba, Eu, Re, Os, Tl and Pb, though seldom with some of them. Smaller ones, of up to about 7 meV per atom, also turned up with some of the other elements, most often Mo and W.", "caveats": ["In our tests, without D4, r²SCAN made most magnetic metals' net moments too large, a few by over half. A weak moment can be several times too large, and even a large one may not be real.", "r²SCAN puts the magnetic metals Cr, Fe and Co too low in energy beside many of their compounds, so one that has been made can seem unstable, most of all where that element is among its competing phases. In our tests, the formation energies of CoSb, Co₂P, Zr₂Co, HfCo₂, FeGe, FeSi and Cr₃Si lay about 0.1 to 0.2 eV per atom above measured ones, but those of Pt's alloys with Cr or Fe (CrPt₃, FePt, FePt₃ and Fe₃Pt) lay about as far below."]}, "notes": ["r²SCAN puts the magnetic metals Cr, Fe and Co too low in energy beside many of their compounds, so one that has been made can seem unstable, most of all where that element is among its competing phases. In our tests, the formation energies of CoSb, Co₂P, Zr₂Co, HfCo₂, FeGe, FeSi and Cr₃Si lay about 0.1 to 0.2 eV per atom above measured ones, but those of Pt's alloys with Cr or Fe (CrPt₃, FePt, FePt₃ and Fe₃Pt) lay about as far below.", "In our tests, without D4, r²SCAN made most magnetic metals' net moments too large, a few by over half. A weak moment can be several times too large, and even a large one may not be real.", "The dispersion term of r²SCAN+D4 can change abruptly with an atom's number of neighbours. As we scaled measured crystals' cells, this put steps of up to 39 meV per atom in the energies of some with Fe. We didn't check this crystal or its elements' references for such a step. One could make its cell and energy wrong."], "values": {"volume_Å3_per_atom": 13.63, "density_g_per_cm3": 8.31, "formation_energy_eV_per_atom": -0.022, "band_gap_eV": 0.0, "magnetic_order": "ferromagnetic", "net_spin_moment_μB_per_formula_unit": 4.42, "largest_atomic_spin_moment_μB": 2.59}, "structure": {"cell": {"a": 4.878, "c": 7.937}, "sites": [["Nb", "4f", "1/3", "2/3", 0.057], ["Fe", "2a", 0, 0, 0], ["Fe", "6h", 0.8311, 0.6622, 0.25]], "relaxed_in": "r²SCAN+D4", "starting_structure": "a calculated one from the Materials Project", "before_relaxation": {"space_group": "P6_3/mmc", "cell": {"a": 4.777, "c": 8.078}, "sites": [["Nb", "4f", "1/3", "2/3", 0.0669], ["Fe", "2a", 0, 0, 0], ["Fe", "6h", 0.8297, 0.6594, 0.25]]}}, "notes_on_the_results": {"notes": ["Relaxed NbFe₂: space group P6_3/mmc, 12 atoms in the primitive cell, 13.63 Å³ per atom, 8.31 g/cm³", "Neighbours: Nb has 12 Fe (3 at 2.80, 3 at 2.85 and 6 at 2.88 Å) and 4 Nb (3 at 2.96 and 1 at 3.06 Å). Fe1 has 6 Fe at 2.44 Å and 6 Nb at 2.85 Å [icosahedron]. Fe2 has 6 Fe (2 at 2.41, 2 at 2.44 and 2 at 2.47 Å) and 6 Nb (2 at 2.80 and 4 at 2.88 Å) [icosahedron].", "Formation energy: −0.022 eV per atom, from bcc Nb (space group Im-3m) and ferromagnetic bcc Fe (space group Im-3m).", "Magnetism: ferromagnetic, with a net moment of 4.42 μB per formula unit (μ₀M = 1.258 T). The moments within atomic spheres, whose radii are about 0.4 of each atom's shortest bond and so grow with it, are Nb −0.28, Fe1 2.59, Fe2 2.52 μB. The opposed moments on Nb are too small to count in the order's name, and over 0.5 μB they would make it ferrimagnetic.", "This is the lowest state found from ten collinear starts. On the structure relaxed from parallel spins, rougher runs with fewer k-points give the states these energies in meV per Fe, by the share of pairs that are opposed: parallel, 0; 2/3 of Fe2–Fe2 at 2.41 Å and none of Fe1–Fe2 at 2.44 Å, +32; none of Fe2–Fe2 at 2.41 Å and half of Fe1–Fe2 at 2.44 Å, +36. With each relaxed and with the full k-points, the best other state lies 25 meV per Fe higher. The list leaves out further states, from +52 up.", "Band gap (r²SCAN+D4): none, so it is a metal. The density of states at the Fermi level, averaged over about 0.1 eV, is 0.89 per eV per atom. Its spin polarisation is 44%, in favour of the majority spin."]}, "run_times": {"this_calculation": ["r²SCAN+D4 single point, 7 runs (12 atoms): from 7 s (245 k-points, light settings) to 81 s (245 k-points, spin-polarised, light settings) on 4 vCPUs, summing to 2.7 min.", "r²SCAN+D4 single point, 7 runs (spin-polarised): from 11 s (24 atoms, 160 k-points, light settings) to 68 s (24 atoms, 350 k-points) on 16 vCPUs, summing to 4.5 min.", "r²SCAN+D4 relaxation, 3 runs (spin-polarised): from 14 s (12 atoms, 320 k-points, 6 steps) to 32 s (24 atoms, 128 k-points, 7 steps) on 16 vCPUs, summing to 72 s.", "r²SCAN+D4 single point with band energies (12 atoms, 700 k-points, bands at 138 k-points, spin-polarised): 22 s on 16 vCPUs (Intel Xeon).", "Together these used 1.8 vCPU-hours."]}}